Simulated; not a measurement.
{"formula": "HfTi2Sn", "space_group": "P4/mmm", "property": "plasma frequency and Fermi velocity", "method": {"name": "r²SCAN", "program": "The DFT code and BoltzTraP2 26.3.1", "known_error": "In our tests on 28 metals, its plasma frequencies missed the measured ones by 13% in the median and were mostly too high, most of all in the magnets Fe and FeSn, at 1.7 and 2.6 times the measured."}, "notes": ["BoltzTraP2 interpolated the bands from 858 irreducible k-points. The sums over the Fermi surface are at 300 K, without spin–orbit coupling. The plasma frequency is Drude's, unscreened. All electrons are taken to have one mean free path λ, which isn't calculated. Correlations that make electrons heavier are left out.", "These are the figures of the magnetic order that is given, and can change much with that order.", "The remaining notes are on the crystal's structure and ground state.", "r²SCAN can give a metal moments that are too large, or that the real one lacks, and can choose the wrong order."], "values": {"plasma_frequency_eV": 2.85, "rms_fermi_velocity_1e5_m_per_s": 2.5, "resistivity_times_mean_free_path_1e-16_ohm_m2": 16.5, "lowest_plasma_frequency_eV": 2.67, "highest_plasma_frequency_eV": 2.93, "resistivity_times_mean_free_path_along_best_axis_1e-16_ohm_m2": 15.5, "resistivity_times_mean_free_path_along_worst_axis_1e-16_ohm_m2": 18.9}, "structure": {"cell": {"a": 4.427, "c": 3.928}, "sites": [["Hf", "1a", 0, 0, 0], ["Ti", "2e", 0, 0.5, 0.5], ["Sn", "1c", 0.5, 0.5, 0]], "relaxed_in": "r²SCAN", "starting_structure": "a calculated one from the Alexandria database"}, "ground_state": {"method": "r²SCAN", "program": "dft", "energy_above_hull_meV_per_atom": 41, "magnetic_order": "antiferromagnetic"}, "notes_on_the_results": {"notes": ["The plasma frequency is 2.93 eV in the ab plane and 2.67 along c, with a root mean square of 2.85. On their own k-mesh, these sums have 0.95 states per eV and atom at the Fermi level.", "The resistivity times λ is 15.5 × 10⁻¹⁶ Ω m² in the ab plane and 18.9 along c, with a harmonic mean of 16.5.", "The remaining notes are on the crystal's structure and ground state.", "Another structure of this formula, one from Alexandria in space group Cmcm, lies 30 meV per atom below the crystal."]}, "run_times": {"this_property": ["r²SCAN single point with band energies, 7 runs (8 atoms, 576 k-points, spin-polarised): from 8 s (bands at 60 k-points) to 65 s (bands at 858 k-points) on 16 vCPUs, summing to 4.5 min.", "BoltzTraP2, band interpolation and Boltzmann transport, 4 runs (8 atoms): from 4 s (12 bands, 60 irreducible k-points) to 9 s (14 bands, 858 irreducible k-points) on 4 vCPUs (AMD EPYC), summing to 21 s.", "Together these used 73 vCPU-minutes."]}}